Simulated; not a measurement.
{"material": "InSe on SnS", "family": "stacked monolayers of unlike semiconductors", "design": {"first": "SnS", "second": "InSe"}, "what": "The band offsets of one monolayer on another. The barrier for an electron is the second sheet's conduction edge less the first's, and for a hole the first's valence edge less the second's. Where a sheet's two faces are of different elements, the one named last faces the other sheet. A polar sheet's free structure may be given either way up. No sheet's stability was tested. Structures are Cartesian, in Å.", "method": "Each free sheet is relaxed in r²SCAN+rVV10 within its structure type, after a rough relaxation in PBEsol. Its band edges against the vacuum are HSE06's, with r²SCAN's shift by spin–orbit coupling. A slightly strained common cell, relaxed in r²SCAN+rVV10, adds the dipole that joining makes. It stands for a twisted or incommensurate stack, on which the spacing and binding depend. The sheets' mixing of states and screening of each other are left out, as are excitons, and an alloy is one ordered cell. All is in VASP, without spin polarisation.", "check_against_measurements": {"summary": "No barrier for electrons was scored against a measurement in this family. Five between dichalcogenides of Mo, W or Pt were missed by 0.07 eV on average (Baranowski 2017, Li 2021, Catanzaro 2023, Zhao 2024, Zhang 2025). The one that was found for another sheet, from MoS₂ into BN, is converted from two measurements for holes that disagree (Xing 2020, Huberich 2026), and the calculation is 1.3 eV under their mean. The barrier for holes failed its check, mostly through doubtful measurements that it missed by up to 2.8 eV, as from WSe₂ into SnS₂ (Zribi 2019). It was 0.4 to 0.5 eV too small into BN from three dichalcogenides (Ulstrup 2019, Sushko 2020, Magorrian 2022), and 0.4 too large from MoSe₂ into PbI₂ (Xiao 2020). From WS₂ into GaS it is 0.97 eV, against 0.58 for stoichiometric GaS and 0.92 for a sulphur-poor film (Lu 2021). The least change below is a guess from those misses. No binding energy was checked.", "properties": {"barrier for electrons": {"bar": "unchecked", "least_change_taken_as_resolved": "0.6 eV"}}, "failed": {"barrier for holes": "an error in a change of 1.12 eV, against a bar of 0.35 and 1.07 for predicting no change, mostly through three doubtful measurements among nine"}}, "first": {"name": "SnS", "formula": "SnS", "structure_type": "puckered, like black phosphorus", "edges_against_the_facing_vacuum_eV": {"r2SCAN": {"valence": -4.925, "conduction": -3.03}, "HSE06": {"valence": -5.128, "conduction": -2.912}, "HSE06_with_spin_orbit_shift": {"valence": -5.123, "conduction": -2.997}}, "edges_in_this_cell's_zone": ["0.56 Å⁻¹ from Γ", "0.66 Å⁻¹ from Γ"], "gap_eV": 2.126, "least_direct_gap_eV": 2.324, "vacuum_rise_from_far_to_facing_side_eV": -0.0, "before_relaxing": {"symbols": ["Sn", "S", "Sn", "S"], "cell": [[4.026, 0.0, 0.0], [0.0, 4.4408, 0.0], [0.0, 0.0, 16.5864]], "positions": [[0.0, 0.177632, 9.5864], [2.013, 2.042768, 9.5864], [2.013, 2.398032, 7.0], [0.0, -0.177632, 7.0]]}, "relaxed": {"symbols": ["Sn", "S", "Sn", "S"], "cell": [[3.966142, 0.0, 0.0], [0.0, 4.347258, 0.0], [0.0, 0.0, 16.953471]], "positions": [[0.0, 0.215361, 9.953471], [1.983071, 1.958268, 9.53263], [1.983071, 2.38899, 7.0], [0.0, 4.131897, 7.420841]]}}, "second": {"name": "InSe", "formula": "InSe", "structure_type": "like GaSe, with pairs of bonded cations", "edges_against_the_facing_vacuum_eV": {"r2SCAN": {"valence": -6.247, "conduction": -4.191}, "HSE06": {"valence": -6.51, "conduction": -4.098}, "HSE06_with_spin_orbit_shift": {"valence": -6.481, "conduction": -4.092}}, "edges_in_this_cell's_zone": ["0.26 Å⁻¹ from Γ", "Γ"], "gap_eV": 2.388, "least_direct_gap_eV": 2.426, "vacuum_rise_from_far_to_facing_side_eV": 0.0, "before_relaxing": {"symbols": ["Se", "In", "In", "Se"], "cell": [[4.0348, 0.0, 0.0], [-2.0174, 3.494239, 0.0], [0.0, 0.0, 19.238218]], "positions": [[0.0, 2.329493, 7.0], [0.0, 0.0, 8.199109], [0.0, 0.0, 11.039109], [0.0, 2.329493, 12.238218]]}, "relaxed": {"symbols": ["Se", "In", "In", "Se"], "cell": [[4.011502, 0.0, 0.0], [-2.005751, 3.474063, 0.0], [0.0, 0.0, 19.338105]], "positions": [[-0.0, 2.316042, 7.0], [-0.0, 0.0, 8.276036], [-0.0, 0.0, 11.062069], [-0.0, 2.316042, 12.338105]]}}, "alignment": "type II, with electrons in InSe and holes in SnS, 1.06 eV apart", "barriers_from_first_into_second_eV": {"electron": -1.064, "hole": 1.326}, "stack": {"principal_strains": [[0.0127, -0.0073], [0.0074, -0.0123]], "spacing_A": 3.404, "rigid_binding_meV_per_A2": 15.19, "rise_of_second_sheet_by_the_dipole_eV": 0.031, "before_relaxing": {"symbols": ["Sn", "S", "Sn", "S", "Sn", "S", "Sn", "S", "Sn", "S", "Sn", "S", "Sn", "S", "Sn", "S", "Sn", "S", "Sn", "S", "Sn", "S", "Sn", "S", "Sn", "S", "Sn", "S", "Sn", "S", "Sn", "S", "Sn", "S", "Sn", "S", "Sn", "S", "Sn", "S", "Sn", "S", "Sn", "S", "Sn", "S", "Sn", "S", "Se", "In", "In", "Se", "Se", "In", "In", "Se", "Se", "In", "In", "Se", "Se", "In", "In", "Se", "Se", "In", "In", "Se", "Se", "In", "In", "Se", "Se", "In", "In", "Se", "Se", "In", "In", "Se", "Se", "In", "In", "Se", "Se", "In", "In", "Se", "Se", "In", "In", "Se", "Se", "In", "In", "Se", "Se", "In", "In", "Se", "Se", "In", "In", "Se", "Se", "In", "In", "Se"], "cell": [[11.902628, 0.0, 0.0], [1.81256, 17.476277, 0.0], [0.0, 0.0, 26.107576]], "positions": [[9.066686, 2.768418, 9.953471], [6.415785, 3.057007, 9.53263], [6.091029, 2.768418, 7.0], [6.113692, 0.144294, 7.420841], [7.601496, 17.331982, 9.953471], [3.138035, 0.144294, 9.53263], [4.625839, 17.331982, 7.0], [4.648502, 14.707858, 7.420841], [9.670873, 8.593844, 9.953471], [7.019972, 8.882433, 9.53263], [6.695216, 8.593844, 7.0], [6.717879, 5.96972, 7.420841], [6.393123, 5.681131, 9.953471], [3.742222, 5.96972, 9.53263], [3.417466, 5.681131, 7.0], [3.440128, 3.057007, 7.420841], [3.115372, 2.768418, 9.953471], [0.464472, 3.057007, 9.53263], [12.042343, 2.768418, 7.0], [0.162378, 0.144294, 7.420841], [13.55281, 17.331982, 9.953471], [9.089349, 0.144294, 9.53263], [10.577153, 17.331982, 7.0], [10.599816, 14.707858, 7.420841], [10.27506, 14.41927, 9.953471], [7.624159, 14.707858, 9.53263], [7.299403, 14.41927, 7.0], [7.322066, 11.795146, 7.420841], [6.997309, 11.506557, 9.953471], [4.346409, 11.795146, 9.53263], [4.021652, 11.506557, 7.0], [4.044315, 8.882433, 7.420841], [3.719559, 8.593844, 9.953471], [1.068658, 8.882433, 9.53263], [12.64653, 8.593844, 7.0], [0.766565, 5.96972, 7.420841], [12.344436, 5.681131, 9.953471], [9.693536, 5.96972, 9.53263], [9.368779, 5.681131, 7.0], [9.391442, 3.057007, 7.420841], [4.323746, 14.41927, 9.953471], [1.672845, 14.707858, 9.53263], [13.250717, 14.41927, 7.0], [1.370752, 11.795146, 7.420841], [12.948623, 11.506557, 9.953471], [10.297723, 11.795146, 9.53263], [9.972966, 11.506557, 7.0], [9.995629, 8.882433, 7.420841], [10.171786, 5.995426, 19.107576], [12.144143, 7.160511, 17.83154], [12.144143, 7.160511, 15.045507], [10.171786, 5.995426, 13.769471], [8.222257, 2.50017, 19.107576], [10.194614, 3.665255, 17.83154], [10.194614, 3.665255, 15.045507], [8.222257, 2.50017, 13.769471], [8.085288, 16.481192, 19.107576], [8.245085, 0.17, 17.83154], [8.245085, 0.17, 15.045507], [8.085288, 16.481192, 13.769471], [10.103302, 12.985936, 19.107576], [12.075659, 14.151021, 17.83154], [12.075659, 14.151021, 15.045507], [10.103302, 12.985936, 13.769471], [8.153773, 9.490681, 19.107576], [10.12613, 10.655766, 17.83154], [10.12613, 10.655766, 15.045507], [8.153773, 9.490681, 13.769471], [6.204244, 5.995426, 19.107576], [8.176601, 7.160511, 17.83154], [8.176601, 7.160511, 15.045507], [6.204244, 5.995426, 13.769471], [4.254714, 2.50017, 19.107576], [6.227072, 3.665255, 17.83154], [6.227072, 3.665255, 15.045507], [4.254714, 2.50017, 13.769471], [4.117746, 16.481192, 19.107576], [4.277543, 0.17, 17.83154], [4.277543, 0.17, 15.045507], [4.117746, 16.481192, 13.769471], [6.135759, 12.985936, 19.107576], [8.108116, 14.151021, 17.83154], [8.108116, 14.151021, 15.045507], [6.135759, 12.985936, 13.769471], [4.18623, 9.490681, 19.107576], [6.158587, 10.655766, 17.83154], [6.158587, 10.655766, 15.045507], [4.18623, 9.490681, 13.769471], [2.236701, 5.995426, 19.107576], [4.209058, 7.160511, 17.83154], [4.209058, 7.160511, 15.045507], [2.236701, 5.995426, 13.769471], [12.1898, 2.50017, 19.107576], [2.259529, 3.665255, 17.83154], [2.259529, 3.665255, 15.045507], [12.1898, 2.50017, 13.769471], [12.052831, 16.481192, 19.107576], [0.31, 0.17, 17.83154], [0.31, 0.17, 15.045507], [12.052831, 16.481192, 13.769471], [2.168217, 12.985936, 19.107576], [4.140574, 14.151021, 17.83154], [4.140574, 14.151021, 15.045507], [2.168217, 12.985936, 13.769471], [12.121315, 9.490681, 19.107576], [2.191045, 10.655766, 17.83154], [2.191045, 10.655766, 15.045507], [12.121315, 9.490681, 13.769471]]}, "relaxed": {"symbols": ["Sn", "S", "Sn", "S", "Sn", "S", "Sn", "S", "Sn", "S", "Sn", "S", "Sn", "S", "Sn", "S", "Sn", "S", "Sn", "S", "Sn", "S", "Sn", "S", "Sn", "S", "Sn", "S", "Sn", "S", "Sn", "S", "Sn", "S", "Sn", "S", "Sn", "S", "Sn", "S", "Sn", "S", "Sn", "S", "Sn", "S", "Sn", "S", "Se", "In", "In", "Se", "Se", "In", "In", "Se", "Se", "In", "In", "Se", "Se", "In", "In", "Se", "Se", "In", "In", "Se", "Se", "In", "In", "Se", "Se", "In", "In", "Se", "Se", "In", "In", "Se", "Se", "In", "In", "Se", "Se", "In", "In", "Se", "Se", "In", "In", "Se", "Se", "In", "In", "Se", "Se", "In", "In", "Se", "Se", "In", "In", "Se", "Se", "In", "In", "Se"], "cell": [[11.902628, 0.0, 0.0], [1.81256, 17.476277, 0.0], [0.0, 0.0, 25.721598]], "positions": [[9.07827, 2.787305, 9.933864], [6.432771, 3.041675, 9.571993], [6.085343, 2.777102, 7.025344], [6.128207, 0.134519, 7.39211], [7.589432, 17.362907, 9.933123], [3.141458, 0.13919, 9.562507], [4.60738, 17.340699, 7.023675], [4.663731, 14.70472, 7.436437], [9.665144, 8.596032, 9.965444], [7.032727, 8.864932, 9.565146], [6.690073, 8.605723, 7.016174], [6.729955, 5.96186, 7.356365], [6.405666, 5.69269, 9.898137], [3.753919, 5.944572, 9.56], [3.404496, 5.687897, 7.019392], [3.456348, 3.047311, 7.397497], [3.085333, 2.789358, 9.931362], [0.459055, 3.050901, 9.538266], [12.025555, 2.776002, 7.004061], [0.173997, 0.140663, 7.431162], [13.544491, 17.341872, 9.974171], [9.100729, 0.139663, 9.571953], [10.568601, 17.343217, 7.025394], [10.61173, 14.702708, 7.422696], [10.264812, 14.438663, 9.964581], [7.635705, 14.704587, 9.579006], [7.28645, 14.431522, 7.0346], [7.335129, 11.792672, 7.426252], [6.996749, 11.507056, 9.9638], [4.36272, 11.779879, 9.576831], [4.010358, 11.518724, 7.030261], [4.059761, 8.875313, 7.385564], [3.707463, 8.587599, 9.917664], [1.073539, 8.864499, 9.551486], [12.6298, 8.601887, 7.015082], [0.78098, 5.965659, 7.424674], [12.316427, 5.688012, 9.956695], [9.693781, 5.960358, 9.540327], [9.361491, 5.690185, 7.0], [9.401282, 3.050478, 7.387743], [4.31159, 14.420673, 9.974274], [1.682895, 14.700884, 9.572541], [13.236228, 14.430854, 7.028867], [1.385323, 11.791776, 7.430386], [12.926294, 11.504135, 9.964385], [10.305361, 11.788276, 9.564005], [9.959289, 11.517827, 7.022422], [10.007948, 8.88117, 7.428508], [10.169489, 5.984582, 18.707527], [12.148921, 7.169142, 17.423644], [12.150824, 7.166844, 14.626339], [10.165573, 5.986421, 13.336997], [8.224567, 2.48949, 18.717226], [10.200558, 3.668256, 17.425321], [10.205632, 3.670706, 14.629379], [8.20417, 2.486771, 13.36626], [8.081423, 16.469676, 18.713371], [8.24874, 0.175079, 17.433751], [8.252041, 0.167428, 14.645148], [8.081862, 16.455613, 13.368003], [10.102433, 12.974811, 18.71458], [12.079072, 14.156411, 17.426635], [12.082535, 14.15705, 14.629471], [10.098125, 12.967338, 13.347434], [8.150859, 9.484041, 18.71449], [10.131633, 10.661453, 17.425931], [10.13029, 10.652914, 14.63271], [8.139589, 9.48483, 13.344688], [6.200466, 5.990888, 18.719855], [8.178914, 7.168376, 17.433183], [8.190633, 7.175877, 14.643375], [6.190236, 5.98822, 13.39537], [4.248578, 2.490881, 18.717742], [6.234296, 3.671569, 17.444373], [6.227891, 3.663261, 14.666328], [4.263544, 2.484802, 13.362796], [4.109844, 16.475949, 18.717302], [4.2811, 0.175191, 17.435986], [4.276264, 0.172166, 14.648174], [4.113769, 16.479857, 13.341349], [6.130088, 12.98128, 18.721598], [8.112521, 14.149547, 17.433851], [8.113024, 14.141991, 14.645966], [6.12534, 12.984232, 13.348758], [4.178859, 9.486833, 18.717002], [6.161328, 10.667142, 17.436728], [6.166699, 10.67493, 14.651405], [4.186502, 9.495628, 13.374293], [2.22645, 5.982831, 18.71366], [4.208653, 7.168007, 17.440755], [4.200614, 7.176851, 14.65965], [2.243495, 5.991401, 13.341914], [0.283713, 2.491177, 18.711528], [2.265201, 3.669081, 17.427442], [2.262689, 3.673166, 14.63116], [0.285339, 2.492601, 13.331253], [12.049227, 16.471218, 18.712405], [0.312442, 0.176499, 17.42703], [0.31558, 0.180185, 14.632299], [12.047496, 16.473653, 13.339887], [2.164336, 12.979978, 18.713417], [4.146768, 14.161621, 17.431694], [4.145927, 14.16906, 14.642855], [2.173243, 12.988523, 13.342126], [12.117209, 9.480348, 18.713695], [2.192895, 10.665001, 17.430592], [2.188984, 10.675865, 14.640204], [12.120417, 9.485635, 13.334794]]}}, "run_times": ["r²SCAN+rVV10 relaxation of a free sheet in VASP, on 8×8 k-points, 2 runs (4 atoms): 367 to 1,563 s each on 16 vCPUs (AMD EPYC).", "r²SCAN and HSE06 bands of a free sheet in VASP, on 12×12 k-points, 2 runs (4 atoms): 353 to 526 s each on 16 vCPUs (AMD EPYC).", "r²SCAN bands of a free sheet with spin–orbit coupling in VASP, on 36×36 k-points (4 atoms): 2,094 s on 16 vCPUs (AMD EPYC).", "r²SCAN bands of a free sheet with spin–orbit coupling in VASP, on 24×24 k-points (4 atoms): 667 s on 16 vCPUs (AMD EPYC).", "r²SCAN+rVV10 search for the stack's spacing in VASP, on 2×2 k-points (108 atoms): 3,255 s on 60 vCPUs (Intel Xeon).", "r²SCAN+rVV10 relaxation of the stack in VASP, on 2×2 k-points, 2 runs (108 atoms): 6,505 to 13,517 s each on 60 vCPUs (Intel Xeon).", "r²SCAN+rVV10 energy and dipole of the stack in VASP, on 2×2 k-points (108 atoms): 3,771 s on 60 vCPUs (Intel Xeon).", "r²SCAN+rVV10 energy and dipole of the stack's lower sheet in VASP, on 2×2 k-points (48 atoms): 4,314 s on 60 vCPUs (Intel Xeon).", "r²SCAN+rVV10 energy and dipole of the stack's upper sheet in VASP, on 2×2 k-points (60 atoms): 778 s on 60 vCPUs (Intel Xeon)."]}